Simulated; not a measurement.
{"material": "amorphous Hf₀.₇Zr₀.₃O₁.₄₅N₀.₃₆ on GaN", "family": "amorphous insulators on GaN and silicon carbide", "design": {"channel": "GaN", "host": "Hf", "guest": "Zr", "share": 0.3, "nitrogen": 0.2}, "what": "one periodic stack of amorphous Hf₀.₇Zr₀.₃O₁.₄₅N₀.₃₆ and GaN(0001), with two interfaces", "formula": "Ga120Hf28Zr12H18N136O65", "method": "Quenched from the melt with the learned potential PET-MAD, and partly relaxed in r²SCAN with the channel's inner planes held. The barriers use this stack's line-up, HSE06 edges for the channel, and dielectric-dependent PBE0 edges for the vibrating glass. The channel is two mirrored halves, whose backs are capped with hydrogen and face each other across a gap.", "check_against_measurements": {"summary": "Barriers for holes were compared with 18 photoemission values from three groups, mostly of simple oxides on GaN. A change of insulator within one group's values was 0.63 eV off, against 1.03 eV for predicting no change, but among the metal oxides alone it was hardly better than predicting no change. Barriers for electrons failed the same check (1.6 eV off, no better than no change), and oxynitrides, the interface's own dipole and the other properties are unchecked.", "properties": {"barrier for holes": {"bar": "missed, with an error in a change of 0.63 eV, where 0.5 was allowed and predicting no change gives 1.03", "least_change_taken_as_resolved": "0.65 eV"}}, "failed": {"barrier for electrons": "an error in a change of 1.63 eV, against a bar of 0.50 and 1.60 for predicting no change"}}, "known_limit": "Against 12 measured cases on GaN and SiC, ten of this method's conduction edges were within about 0.8 eV, as often high as low. MgO's was about 3 eV too low, and that of an oxide of Al and Ti 1.5 eV too high. So a change in the barrier for electrons between insulators was no better than predicting none.", "caveats": ["By our own rule, a cell is partly crystallised if its cations' strongest Bragg peak is over half a perfect crystal's. Glassy ones have 0.15 to 0.4 of it, and some lie between.", "The hybrid's gaps of these glasses can miss those of real films by about 2 eV either way. Silica's is 9.9 eV against a measured 8.9 (Afanas'ev and Stesmans, 2000), and MgO's barriers on GaN are 2.3 eV for holes and 0.1 for electrons, against a measured 1.2 and 2.8 (Supardan and colleagues, 2019)."], "against_photoemission": "This very pair wasn't compared. In the check's HfO₂ on GaN, the barrier for holes is 0.31 eV above the median of 2 series of measurements (whose values span 1.3 eV). Nitrogen moves the valence edge, and this design may miss by another amount.", "quench_ps": 13.8, "partly_crystallised": false, "strongest_bragg_peak_of_the_cations": 0.26, "barriers_ev": {"electrons": 1.049, "holes": 0.261}, "r2scan_gap_at_one_k_point_ev": 1.34, "largest_force_left_ev_angstrom": 0.107, "structure_from_learned_potential": {"lattice_angstrom": [[9.567, 5.524, 0.0], [-9.567, 5.524, 0.0], [0.0, 0.0, 46.947]], "sites_fractional": [["Ga", 0.9948, 0.4989, 0.5972], ["Ga", 0.167, 0.8347, 0.5906], ["Ga", 0.9963, 0.9992, 0.5983], ["Ga", 0.1691, 0.3369, 0.5969], ["Ga", 0.3363, 0.6653, 0.5976], ["Ga", 0.3343, 0.1678, 0.5985], ["Ga", 0.5028, 0.4986, 0.5994], ["Ga", 0.663, 0.8316, 0.5986], ["Ga", 0.4998, 0.0009, 0.5994], ["Ga", 0.6658, 0.3319, 0.5952], ["Ga", 0.8294, 0.6655, 0.598], ["Ga", 0.8324, 0.1653, 0.599], ["N", 0.1662, 0.6655, 0.585], ["N", 0.334, 0.0011, 0.5834], ["N", 0.1646, 0.1648, 0.5846], ["N", 0.3345, 0.5007, 0.5832], ["N", 0.4988, 0.8347, 0.5843], ["N", 0.4984, 0.3307, 0.5832], ["N", 0.667, 0.6695, 0.5841], ["N", 0.8312, 0.9986, 0.5847], ["N", 0.6673, 0.1638, 0.5841], ["N", 0.8319, 0.5008, 0.583], ["N", 0.9989, 0.8343, 0.5844], ["N", 0.9983, 0.333, 0.5843], ["Ga", 0.167, 0.6647, 0.5418], ["Ga", 0.3358, 0.0024, 0.5417], ["Ga", 0.1667, 0.1665, 0.5427], ["Ga", 0.3342, 0.5, 0.5423], ["Ga", 0.5003, 0.8338, 0.5427], ["Ga", 0.4995, 0.3336, 0.5422], ["Ga", 0.6659, 0.6668, 0.5428], ["Ga", 0.8326, 0.9998, 0.5428], ["Ga", 0.6671, 0.1659, 0.5425], ["Ga", 0.833, 0.5002, 0.5419], ["Ga", 0.9979, 0.8335, 0.5418], ["Ga", 0.9995, 0.3325, 0.5426], ["N", 0.0, 0.5, 0.5287], ["N", 0.1667, 0.8333, 0.5287], ["N", 0.0, 0.0, 0.5287], ["N", 0.1667, 0.3333, 0.5287], ["N", 0.3333, 0.6667, 0.5287], ["N", 0.3333, 0.1667, 0.5287], ["N", 0.5, 0.5, 0.5287], ["N", 0.6667, 0.8333, 0.5287], ["N", 0.5, 0.0, 0.5287], ["N", 0.6667, 0.3333, 0.5287], ["N", 0.8333, 0.6667, 0.5287], ["N", 0.8333, 0.1667, 0.5287], ["Ga", 0.0, 0.5, 0.487], ["Ga", 0.1667, 0.8333, 0.487], ["Ga", 0.0, 0.0, 0.487], ["Ga", 0.1667, 0.3333, 0.487], ["Ga", 0.3333, 0.6667, 0.487], ["Ga", 0.3333, 0.1667, 0.487], ["Ga", 0.5, 0.5, 0.487], ["Ga", 0.6667, 0.8333, 0.487], ["Ga", 0.5, 0.0, 0.487], ["Ga", 0.6667, 0.3333, 0.487], ["Ga", 0.8333, 0.6667, 0.487], ["Ga", 0.8333, 0.1667, 0.487], ["N", 0.1667, 0.6667, 0.4734], ["N", 0.3333, 1.0, 0.4734], ["N", 0.1667, 0.1667, 0.4734], ["N", 0.3333, 0.5, 0.4734], ["N", 0.5, 0.8333, 0.4734], ["N", 0.5, 0.3333, 0.4734], ["N", 0.6667, 0.6667, 0.4734], ["N", 0.8333, 1.0, 0.4734], ["N", 0.6667, 0.1667, 0.4734], ["N", 0.8333, 0.5, 0.4734], ["N", 0.0, 0.8333, 0.4734], ["N", 1.0, 0.3333, 0.4734], ["Ga", 0.1667, 0.6667, 0.4317], ["Ga", 0.3333, 1.0, 0.4317], ["Ga", 0.1667, 0.1667, 0.4317], ["Ga", 0.3333, 0.5, 0.4317], ["Ga", 0.5, 0.8333, 0.4317], ["Ga", 0.5, 0.3333, 0.4317], ["Ga", 0.6667, 0.6667, 0.4317], ["Ga", 0.8333, 1.0, 0.4317], ["Ga", 0.6667, 0.1667, 0.4317], ["Ga", 0.8333, 0.5, 0.4317], ["Ga", 0.0, 0.8333, 0.4317], ["Ga", 1.0, 0.3333, 0.4317], ["N", 0.0, 0.5, 0.418], ["N", 0.1667, 0.8333, 0.418], ["N", 0.0, 0.0, 0.418], ["N", 0.1667, 0.3333, 0.418], ["N", 0.3333, 0.6667, 0.418], ["N", 0.3333, 0.1667, 0.418], ["N", 0.5, 0.5, 0.418], ["N", 0.6667, 0.8333, 0.418], ["N", 0.5, 0.0, 0.418], ["N", 0.6667, 0.3333, 0.418], ["N", 0.8333, 0.6667, 0.418], ["N", 0.8333, 0.1667, 0.418], ["Ga", 0.0, 0.5, 0.3764], ["Ga", 0.1667, 0.8333, 0.3764], ["Ga", 0.0, 0.0, 0.3764], ["Ga", 0.1667, 0.3333, 0.3764], ["Ga", 0.3333, 0.6667, 0.3764], ["Ga", 0.3333, 0.1667, 0.3764], ["Ga", 0.5, 0.5, 0.3764], ["Ga", 0.6667, 0.8333, 0.3764], ["Ga", 0.5, 0.0, 0.3764], ["Ga", 0.6667, 0.3333, 0.3764], ["Ga", 0.8333, 0.6667, 0.3764], ["Ga", 0.8333, 0.1667, 0.3764], ["N", 0.1667, 0.6667, 0.3627], ["N", 0.3333, 1.0, 0.3627], ["N", 0.1667, 0.1667, 0.3627], ["N", 0.3333, 0.5, 0.3627], ["N", 0.5, 0.8333, 0.3627], ["N", 0.5, 0.3333, 0.3627], ["N", 0.6667, 0.6667, 0.3627], ["N", 0.8333, 1.0, 0.3627], ["N", 0.6667, 0.1667, 0.3627], ["N", 0.8333, 0.5, 0.3627], ["N", 0.0, 0.8333, 0.3627], ["N", 1.0, 0.3333, 0.3627], ["H", 0.3333, 1.0, 0.341], ["H", 0.1667, 0.1667, 0.341], ["H", 0.3333, 0.5, 0.341], ["H", 0.5, 0.8333, 0.341], ["H", 0.6667, 0.6667, 0.341], ["H", 0.6667, 0.1667, 0.341], ["H", 0.8333, 0.5, 0.341], ["H", 0.0, 0.8333, 0.341], ["H", 1.0, 0.3333, 0.341], ["Ga", 0.9803, 0.4893, 0.9983], ["Ga", 0.1744, 0.8382, 0.0015], ["Ga", 0.0013, 0.0022, 0.996], ["Ga", 0.1669, 0.3349, 0.0018], ["Ga", 0.3336, 0.6717, 0.9984], ["Ga", 0.3374, 0.1698, 0.0026], ["Ga", 0.5039, 0.5001, 0.0033], ["Ga", 0.6623, 0.8361, 0.9997], ["Ga", 0.5065, 0.0103, 0.002], ["Ga", 0.6908, 0.3442, 0.9991], ["Ga", 0.8388, 0.6728, 0.999], ["Ga", 0.8356, 0.1658, 0.0013], ["N", 0.1593, 0.6605, 0.0112], ["N", 0.3375, 0.0035, 0.0153], ["N", 0.1663, 0.1667, 0.0137], ["N", 0.335, 0.5042, 0.0132], ["N", 0.4982, 0.8378, 0.0138], ["N", 0.5116, 0.3348, 0.0134], ["N", 0.6703, 0.6723, 0.0132], ["N", 0.8347, 0.997, 0.0131], ["N", 0.6748, 0.173, 0.0149], ["N", 0.8359, 0.5137, 0.0164], ["N", 0.0054, 0.8398, 0.0123], ["N", 0.0007, 0.335, 0.0137], ["Ga", 0.1649, 0.6648, 0.0542], ["Ga", 0.3339, 0.0002, 0.0563], ["Ga", 0.1653, 0.1655, 0.0553], ["Ga", 0.3332, 0.501, 0.0553], ["Ga", 0.4999, 0.8336, 0.0553], ["Ga", 0.5027, 0.3334, 0.0554], ["Ga", 0.6687, 0.6683, 0.0551], ["Ga", 0.8341, 0.9992, 0.0548], ["Ga", 0.668, 0.1681, 0.0559], ["Ga", 0.8337, 0.5018, 0.0564], ["Ga", 0.0001, 0.8343, 0.0545], ["Ga", 0.9997, 0.334, 0.0554], ["N", 0.0, 0.5, 0.069], ["N", 0.1667, 0.8333, 0.069], ["N", 0.0, 0.0, 0.069], ["N", 0.1667, 0.3333, 0.069], ["N", 0.3333, 0.6667, 0.069], ["N", 0.3333, 0.1667, 0.069], ["N", 0.5, 0.5, 0.069], ["N", 0.6667, 0.8333, 0.069], ["N", 0.5, 0.0, 0.069], ["N", 0.6667, 0.3333, 0.069], ["N", 0.8333, 0.6667, 0.069], ["N", 0.8333, 0.1667, 0.069], ["Ga", 0.0, 0.5, 0.1106], ["Ga", 0.1667, 0.8333, 0.1106], ["Ga", 0.0, 0.0, 0.1106], ["Ga", 0.1667, 0.3333, 0.1106], ["Ga", 0.3333, 0.6667, 0.1106], ["Ga", 0.3333, 0.1667, 0.1106], ["Ga", 0.5, 0.5, 0.1106], ["Ga", 0.6667, 0.8333, 0.1106], ["Ga", 0.5, 0.0, 0.1106], ["Ga", 0.6667, 0.3333, 0.1106], ["Ga", 0.8333, 0.6667, 0.1106], ["Ga", 0.8333, 0.1667, 0.1106], ["N", 0.1667, 0.6667, 0.1243], ["N", 0.3333, 1.0, 0.1243], ["N", 0.1667, 0.1667, 0.1243], ["N", 0.3333, 0.5, 0.1243], ["N", 0.5, 0.8333, 0.1243], ["N", 0.5, 0.3333, 0.1243], ["N", 0.6667, 0.6667, 0.1243], ["N", 0.8333, 1.0, 0.1243], ["N", 0.6667, 0.1667, 0.1243], ["N", 0.8333, 0.5, 0.1243], ["N", 0.0, 0.8333, 0.1243], ["N", 1.0, 0.3333, 0.1243], ["Ga", 0.1667, 0.6667, 0.166], ["Ga", 0.3333, 1.0, 0.166], ["Ga", 0.1667, 0.1667, 0.166], ["Ga", 0.3333, 0.5, 0.166], ["Ga", 0.5, 0.8333, 0.166], ["Ga", 0.5, 0.3333, 0.166], ["Ga", 0.6667, 0.6667, 0.166], ["Ga", 0.8333, 1.0, 0.166], ["Ga", 0.6667, 0.1667, 0.166], ["Ga", 0.8333, 0.5, 0.166], ["Ga", 0.0, 0.8333, 0.166], ["Ga", 1.0, 0.3333, 0.166], ["N", 0.0, 0.5, 0.1796], ["N", 0.1667, 0.8333, 0.1796], ["N", 0.0, 0.0, 0.1796], ["N", 0.1667, 0.3333, 0.1796], ["N", 0.3333, 0.6667, 0.1796], ["N", 0.3333, 0.1667, 0.1796], ["N", 0.5, 0.5, 0.1796], ["N", 0.6667, 0.8333, 0.1796], ["N", 0.5, 0.0, 0.1796], ["N", 0.6667, 0.3333, 0.1796], ["N", 0.8333, 0.6667, 0.1796], ["N", 0.8333, 0.1667, 0.1796], ["Ga", 0.0, 0.5, 0.2213], ["Ga", 0.1667, 0.8333, 0.2213], ["Ga", 0.0, 0.0, 0.2213], ["Ga", 0.1667, 0.3333, 0.2213], ["Ga", 0.3333, 0.6667, 0.2213], ["Ga", 0.3333, 0.1667, 0.2213], ["Ga", 0.5, 0.5, 0.2213], ["Ga", 0.6667, 0.8333, 0.2213], ["Ga", 0.5, 0.0, 0.2213], ["Ga", 0.6667, 0.3333, 0.2213], ["Ga", 0.8333, 0.6667, 0.2213], ["Ga", 0.8333, 0.1667, 0.2213], ["N", 0.1667, 0.6667, 0.2349], ["N", 0.3333, 1.0, 0.2349], ["N", 0.1667, 0.1667, 0.2349], ["N", 0.3333, 0.5, 0.2349], ["N", 0.5, 0.8333, 0.2349], ["N", 0.5, 0.3333, 0.2349], ["N", 0.6667, 0.6667, 0.2349], ["N", 0.8333, 1.0, 0.2349], ["N", 0.6667, 0.1667, 0.2349], ["N", 0.8333, 0.5, 0.2349], ["N", 0.0, 0.8333, 0.2349], ["N", 1.0, 0.3333, 0.2349], ["H", 0.3333, 1.0, 0.2566], ["H", 0.1667, 0.1667, 0.2566], ["H", 0.3333, 0.5, 0.2566], ["H", 0.5, 0.8333, 0.2566], ["H", 0.6667, 0.6667, 0.2566], ["H", 0.6667, 0.1667, 0.2566], ["H", 0.8333, 0.5, 0.2566], ["H", 0.0, 0.8333, 0.2566], ["H", 1.0, 0.3333, 0.2566], ["N", 0.328, 0.1546, 0.6389], ["Zr", 0.8136, 0.9826, 0.6654], ["O", 0.6688, 0.2989, 0.9216], ["O", 0.6748, 0.531, 0.914], ["O", 0.844, 0.659, 0.6361], ["O", 0.0989, 0.4762, 0.8722], ["O", 0.5078, 0.5745, 0.7916], ["O", 0.9733, 0.484, 0.6366], ["O", 0.3082, 0.3206, 0.6884], ["O", 0.2104, 0.8868, 0.9621], ["O", 0.0071, 0.1134, 0.7455], ["N", 0.6056, 0.3842, 0.8105], ["O", 0.826, 0.6578, 0.8047], ["Hf", 0.2529, 0.1374, 0.882], ["O", 0.2149, 0.4393, 0.7455], ["Zr", 0.4521, 0.4383, 0.8268], ["O", 0.5572, 0.5445, 0.7312], ["O", 0.7801, 0.2644, 0.738], ["Hf", 0.4858, 0.1875, 0.7908], ["O", 0.8522, 0.1643, 0.6395], ["O", 0.1617, 0.3194, 0.9616], ["Zr", 0.4565, 0.7802, 0.9266], ["O", 0.247, 0.3877, 0.8051], ["O", 0.8977, 0.6182, 0.6952], ["Hf", 0.365, 0.5063, 0.6587], ["Hf", 0.8935, 0.3176, 0.8629], ["Hf", 0.6024, 0.7516, 0.7233], ["O", 0.3009, 0.6682, 0.8987], ["O", 0.0074, 0.1681, 0.685], ["N", 0.8429, 0.6769, 0.9566], ["O", 0.4264, 0.5841, 0.8523], ["Hf", 0.8345, 0.5071, 0.9319], ["Hf", 0.2741, 0.4559, 0.8816], ["O", 0.3018, 0.8388, 0.8597], ["Hf", 0.6655, 0.5508, 0.7713], ["O", 0.9876, 0.0042, 0.639], ["O", 0.6709, 0.3244, 0.6348], ["Zr", 0.4803, 0.339, 0.7166], ["O", 0.4888, 0.0664, 0.7598], ["Hf", 0.4743, 0.8481, 0.662], ["N", 0.8357, 0.3978, 0.9669], ["Hf", 0.1355, 0.6754, 0.88], ["O", 0.4402, 0.0196, 0.819], ["Hf", 0.3717, 0.0527, 0.9359], ["O", 0.5842, 0.8741, 0.8559], ["O", 0.6469, 0.9794, 0.6872], ["Zr", 0.9712, 0.8492, 0.8237], ["Hf", 0.335, 0.3409, 0.9392], ["N", 0.175, 0.252, 0.9068], ["Hf", 0.1443, 0.0431, 0.7647], ["O", 0.5565, 0.3384, 0.756], ["Hf", 0.1381, 0.1931, 0.8238], ["O", 0.0723, 0.9001, 0.7342], ["O", 0.084, 0.5844, 0.7339], ["Hf", 0.8908, 0.463, 0.7235], ["O", 0.4163, 0.246, 0.9137], ["O", 0.4907, 0.149, 0.7012], ["O", 0.8331, 0.1361, 0.962], ["O", 0.6215, 0.5238, 0.8575], ["Hf", 0.5045, 0.1828, 0.6577], ["O", 0.1295, 0.0271, 0.8481], ["O", 0.3301, 0.8088, 0.6922], ["O", 0.6195, 0.401, 0.6849], ["Zr", 0.1698, 0.1733, 0.655], ["Hf", 0.502, 0.0074, 0.8647], ["O", 0.047, 0.7146, 0.8429], ["Hf", 0.7955, 0.5014, 0.832], ["N", 0.5069, 0.4977, 0.6381], ["O", 0.8275, 0.572, 0.7475], ["O", 0.5041, 0.4941, 0.9635], ["N", 0.8057, 0.4366, 0.8753], ["O", 0.2732, 0.2051, 0.737], ["Hf", 0.8256, 0.9758, 0.7665], ["N", 0.5111, 0.9872, 0.9111], ["O", 0.3421, 0.1826, 0.9633], ["Zr", 0.6099, 0.0931, 0.7272], ["O", 0.4611, 0.1705, 0.868], ["Hf", 0.6999, 0.1482, 0.9341], ["O", 0.0219, 0.6604, 0.9155], ["N", 0.1719, 0.3423, 0.6376], ["N", 0.2984, 0.3096, 0.855], ["O", 0.1595, 0.4538, 0.6902], ["Zr", 0.0046, 0.1693, 0.9357], ["Hf", 0.7991, 0.4993, 0.6595], ["Zr", 0.7809, 0.0098, 0.8364], ["O", 0.528, 0.0623, 0.9638], ["O", 0.1441, 0.8884, 0.7929], ["O", 0.7903, 0.8302, 0.6967], ["Hf", 0.89, 0.7554, 0.7229], ["O", 0.889, 0.3953, 0.8249], ["Hf", 0.0497, 0.8532, 0.9384], ["O", 0.7236, 0.0017, 0.7978], ["Zr", 0.1471, 0.2755, 0.72], ["O", 0.6621, 0.8593, 0.6385], ["N", 0.198, 0.9642, 0.9085], ["Zr", 0.2614, 0.6359, 0.7143], ["Zr", 0.2569, 0.832, 0.8165], ["O", 0.3418, 0.7063, 0.9599], ["O", 0.4173, 0.7006, 0.745], ["O", 0.6341, 0.7677, 0.9081], ["Hf", 0.6019, 0.365, 0.8862], ["O", 0.3518, 0.6686, 0.6375], ["N", 0.812, 0.8447, 0.848], ["Hf", 0.9986, 0.344, 0.6598], ["O", 0.2731, 0.6813, 0.7993], ["O", 0.8675, 0.199, 0.9074], ["Hf", 0.6559, 0.6588, 0.9422], ["O", 0.4107, 0.5145, 0.9141], ["O", 0.4617, 0.6632, 0.6896], ["Hf", 0.625, 0.7202, 0.8671], ["O", 0.3021, 0.1772, 0.7957], ["N", 0.9941, 0.0186, 0.7976], ["O", 0.671, 0.9516, 0.7398], ["N", 0.7599, 0.7733, 0.7548], ["N", 0.0023, 0.9997, 0.9539], ["O", 0.8646, 0.3707, 0.6848], ["N", 0.4882, 0.008, 0.6393], ["Hf", 0.3237, 0.5578, 0.7789], ["O", 0.6245, 0.8076, 0.9604], ["O", 0.7088, 0.1381, 0.8556], ["O", 0.9758, 0.1928, 0.8439]]}, "structure_after_r2scan": {"lattice_angstrom": [[9.567, 5.524, 0.0], [-9.567, 5.524, 0.0], [0.0, 0.0, 46.947]], "sites_fractional": [["Ga", 0.9941, 0.4965, 0.5973], ["Ga", 0.167, 0.8334, 0.5913], ["Ga", 0.9953, 0.9968, 0.5983], ["Ga", 0.1684, 0.3347, 0.5972], ["Ga", 0.3359, 0.6633, 0.5977], ["Ga", 0.3339, 0.1658, 0.5984], ["Ga", 0.5031, 0.4971, 0.5996], ["Ga", 0.6627, 0.8299, 0.5987], ["Ga", 0.4986, 0.9985, 0.5994], ["Ga", 0.6651, 0.3296, 0.5952], ["Ga", 0.8295, 0.663, 0.5981], ["Ga", 0.8317, 0.163, 0.599], ["N", 0.1657, 0.6638, 0.5851], ["N", 0.3335, 0.9992, 0.5833], ["N", 0.1639, 0.1629, 0.5845], ["N", 0.3343, 0.499, 0.5833], ["N", 0.4985, 0.8325, 0.5843], ["N", 0.4984, 0.3292, 0.5831], ["N", 0.6674, 0.6681, 0.5842], ["N", 0.8305, 0.9969, 0.5846], ["N", 0.6668, 0.1618, 0.584], ["N", 0.8314, 0.4984, 0.583], ["N", 0.9985, 0.8323, 0.5844], ["N", 0.9977, 0.331, 0.5843], ["Ga", 0.1669, 0.6646, 0.5421], ["Ga", 0.3356, 0.0022, 0.5418], ["Ga", 0.1666, 0.1663, 0.5428], ["Ga", 0.3341, 0.4997, 0.5425], ["Ga", 0.5004, 0.8337, 0.5429], ["Ga", 0.4996, 0.3335, 0.5423], ["Ga", 0.666, 0.6668, 0.5429], ["Ga", 0.8324, 0.9996, 0.5429], ["Ga", 0.6671, 0.1657, 0.5426], ["Ga", 0.8329, 0.4999, 0.542], ["Ga", 0.9979, 0.8334, 0.542], ["Ga", 0.9994, 0.3323, 0.5427], ["N", 0.0, 0.5, 0.5287], ["N", 0.1667, 0.8333, 0.5287], ["N", 0.0, 0.0, 0.5287], ["N", 0.1667, 0.3333, 0.5287], ["N", 0.3333, 0.6667, 0.5287], ["N", 0.3333, 0.1667, 0.5287], ["N", 0.5, 0.5, 0.5287], ["N", 0.6667, 0.8333, 0.5287], ["N", 0.5, 0.0, 0.5287], ["N", 0.6667, 0.3333, 0.5287], ["N", 0.8333, 0.6667, 0.5287], ["N", 0.8333, 0.1667, 0.5287], ["Ga", 0.0, 0.5, 0.487], ["Ga", 0.1667, 0.8333, 0.487], ["Ga", 0.0, 0.0, 0.487], ["Ga", 0.1667, 0.3333, 0.487], ["Ga", 0.3333, 0.6667, 0.487], ["Ga", 0.3333, 0.1667, 0.487], ["Ga", 0.5, 0.5, 0.487], ["Ga", 0.6667, 0.8333, 0.487], ["Ga", 0.5, 0.0, 0.487], ["Ga", 0.6667, 0.3333, 0.487], ["Ga", 0.8333, 0.6667, 0.487], ["Ga", 0.8333, 0.1667, 0.487], ["N", 0.1667, 0.6667, 0.4734], ["N", 0.3333, 1.0, 0.4734], ["N", 0.1667, 0.1667, 0.4734], ["N", 0.3333, 0.5, 0.4734], ["N", 0.5, 0.8333, 0.4734], ["N", 0.5, 0.3333, 0.4734], ["N", 0.6667, 0.6667, 0.4734], ["N", 0.8333, 1.0, 0.4734], ["N", 0.6667, 0.1667, 0.4734], ["N", 0.8333, 0.5, 0.4734], ["N", 0.0, 0.8333, 0.4734], ["N", 1.0, 0.3333, 0.4734], ["Ga", 0.1667, 0.6667, 0.4317], ["Ga", 0.3333, 1.0, 0.4317], ["Ga", 0.1667, 0.1667, 0.4317], ["Ga", 0.3333, 0.5, 0.4317], ["Ga", 0.5, 0.8333, 0.4317], ["Ga", 0.5, 0.3333, 0.4317], ["Ga", 0.6667, 0.6667, 0.4317], ["Ga", 0.8333, 1.0, 0.4317], ["Ga", 0.6667, 0.1667, 0.4317], ["Ga", 0.8333, 0.5, 0.4317], ["Ga", 0.0, 0.8333, 0.4317], ["Ga", 1.0, 0.3333, 0.4317], ["N", 0.0, 0.5, 0.418], ["N", 0.1667, 0.8333, 0.418], ["N", 0.0, 0.0, 0.418], ["N", 0.1667, 0.3333, 0.418], ["N", 0.3333, 0.6667, 0.418], ["N", 0.3333, 0.1667, 0.418], ["N", 0.5, 0.5, 0.418], ["N", 0.6667, 0.8333, 0.418], ["N", 0.5, 0.0, 0.418], ["N", 0.6667, 0.3333, 0.418], ["N", 0.8333, 0.6667, 0.418], ["N", 0.8333, 0.1667, 0.418], ["Ga", 0.0, 0.5, 0.3764], ["Ga", 0.1667, 0.8333, 0.3764], ["Ga", 0.0, 0.0, 0.3764], ["Ga", 0.1667, 0.3333, 0.3764], ["Ga", 0.3333, 0.6667, 0.3764], ["Ga", 0.3333, 0.1667, 0.3764], ["Ga", 0.5, 0.5, 0.3764], ["Ga", 0.6667, 0.8333, 0.3764], ["Ga", 0.5, 0.0, 0.3764], ["Ga", 0.6667, 0.3333, 0.3764], ["Ga", 0.8333, 0.6667, 0.3764], ["Ga", 0.8333, 0.1667, 0.3764], ["N", 0.1667, 0.6667, 0.3627], ["N", 0.3333, 1.0, 0.3627], ["N", 0.1667, 0.1667, 0.3627], ["N", 0.3333, 0.5, 0.3627], ["N", 0.5, 0.8333, 0.3627], ["N", 0.5, 0.3333, 0.3627], ["N", 0.6667, 0.6667, 0.3627], ["N", 0.8333, 1.0, 0.3627], ["N", 0.6667, 0.1667, 0.3627], ["N", 0.8333, 0.5, 0.3627], ["N", 0.0, 0.8333, 0.3627], ["N", 1.0, 0.3333, 0.3627], ["H", 0.3333, 1.0, 0.341], ["H", 0.1667, 0.1667, 0.341], ["H", 0.3333, 0.5, 0.341], ["H", 0.5, 0.8333, 0.341], ["H", 0.6667, 0.6667, 0.341], ["H", 0.6667, 0.1667, 0.341], ["H", 0.8333, 0.5, 0.341], ["H", 0.0, 0.8333, 0.341], ["H", 1.0, 0.3333, 0.341], ["Ga", 0.9798, 0.4889, 0.9981], ["Ga", 0.1729, 0.8372, 0.0015], ["Ga", 0.9996, 0.0004, 0.996], ["Ga", 0.1653, 0.3333, 0.0016], ["Ga", 0.3317, 0.6698, 0.9983], ["Ga", 0.3361, 0.1689, 0.0023], ["Ga", 0.5018, 0.4984, 0.0032], ["Ga", 0.6601, 0.8343, 0.9993], ["Ga", 0.5052, 0.0094, 0.0018], ["Ga", 0.6907, 0.3432, 0.9988], ["Ga", 0.8374, 0.6707, 0.9989], ["Ga", 0.8336, 0.1645, 0.0006], ["N", 0.1586, 0.6601, 0.0114], ["N", 0.3365, 0.0029, 0.0151], ["N", 0.1651, 0.1656, 0.0137], ["N", 0.3334, 0.5027, 0.0133], ["N", 0.4966, 0.8367, 0.0137], ["N", 0.5106, 0.3338, 0.0133], ["N", 0.6687, 0.6708, 0.013], ["N", 0.8327, 0.9959, 0.0128], ["N", 0.6737, 0.172, 0.0148], ["N", 0.835, 0.5124, 0.0165], ["N", 0.004, 0.8383, 0.0124], ["N", 0.9991, 0.3333, 0.0135], ["Ga", 0.1646, 0.6647, 0.0542], ["Ga", 0.3339, 0.0003, 0.0561], ["Ga", 0.1652, 0.1654, 0.0551], ["Ga", 0.3329, 0.5008, 0.0553], ["Ga", 0.4998, 0.8337, 0.0551], ["Ga", 0.5029, 0.3333, 0.0552], ["Ga", 0.6686, 0.6682, 0.055], ["Ga", 0.8338, 0.9992, 0.0546], ["Ga", 0.668, 0.1681, 0.0557], ["Ga", 0.8334, 0.5018, 0.0563], ["Ga", 0.9997, 0.8341, 0.0545], ["Ga", 0.9995, 0.3337, 0.0552], ["N", 0.0, 0.5, 0.069], ["N", 0.1667, 0.8333, 0.069], ["N", 0.0, 0.0, 0.069], ["N", 0.1667, 0.3333, 0.069], ["N", 0.3333, 0.6667, 0.069], ["N", 0.3333, 0.1667, 0.069], ["N", 0.5, 0.5, 0.069], ["N", 0.6667, 0.8333, 0.069], ["N", 0.5, 0.0, 0.069], ["N", 0.6667, 0.3333, 0.069], ["N", 0.8333, 0.6667, 0.069], ["N", 0.8333, 0.1667, 0.069], ["Ga", 0.0, 0.5, 0.1106], ["Ga", 0.1667, 0.8333, 0.1106], ["Ga", 0.0, 0.0, 0.1106], ["Ga", 0.1667, 0.3333, 0.1106], ["Ga", 0.3333, 0.6667, 0.1106], ["Ga", 0.3333, 0.1667, 0.1106], ["Ga", 0.5, 0.5, 0.1106], ["Ga", 0.6667, 0.8333, 0.1106], ["Ga", 0.5, 0.0, 0.1106], ["Ga", 0.6667, 0.3333, 0.1106], ["Ga", 0.8333, 0.6667, 0.1106], ["Ga", 0.8333, 0.1667, 0.1106], ["N", 0.1667, 0.6667, 0.1243], ["N", 0.3333, 1.0, 0.1243], ["N", 0.1667, 0.1667, 0.1243], ["N", 0.3333, 0.5, 0.1243], ["N", 0.5, 0.8333, 0.1243], ["N", 0.5, 0.3333, 0.1243], ["N", 0.6667, 0.6667, 0.1243], ["N", 0.8333, 1.0, 0.1243], ["N", 0.6667, 0.1667, 0.1243], ["N", 0.8333, 0.5, 0.1243], ["N", 0.0, 0.8333, 0.1243], ["N", 1.0, 0.3333, 0.1243], ["Ga", 0.1667, 0.6667, 0.166], ["Ga", 0.3333, 1.0, 0.166], ["Ga", 0.1667, 0.1667, 0.166], ["Ga", 0.3333, 0.5, 0.166], ["Ga", 0.5, 0.8333, 0.166], ["Ga", 0.5, 0.3333, 0.166], ["Ga", 0.6667, 0.6667, 0.166], ["Ga", 0.8333, 1.0, 0.166], ["Ga", 0.6667, 0.1667, 0.166], ["Ga", 0.8333, 0.5, 0.166], ["Ga", 0.0, 0.8333, 0.166], ["Ga", 1.0, 0.3333, 0.166], ["N", 0.0, 0.5, 0.1796], ["N", 0.1667, 0.8333, 0.1796], ["N", 0.0, 0.0, 0.1796], ["N", 0.1667, 0.3333, 0.1796], ["N", 0.3333, 0.6667, 0.1796], ["N", 0.3333, 0.1667, 0.1796], ["N", 0.5, 0.5, 0.1796], ["N", 0.6667, 0.8333, 0.1796], ["N", 0.5, 0.0, 0.1796], ["N", 0.6667, 0.3333, 0.1796], ["N", 0.8333, 0.6667, 0.1796], ["N", 0.8333, 0.1667, 0.1796], ["Ga", 0.0, 0.5, 0.2213], ["Ga", 0.1667, 0.8333, 0.2213], ["Ga", 0.0, 0.0, 0.2213], ["Ga", 0.1667, 0.3333, 0.2213], ["Ga", 0.3333, 0.6667, 0.2213], ["Ga", 0.3333, 0.1667, 0.2213], ["Ga", 0.5, 0.5, 0.2213], ["Ga", 0.6667, 0.8333, 0.2213], ["Ga", 0.5, 0.0, 0.2213], ["Ga", 0.6667, 0.3333, 0.2213], ["Ga", 0.8333, 0.6667, 0.2213], ["Ga", 0.8333, 0.1667, 0.2213], ["N", 0.1667, 0.6667, 0.2349], ["N", 0.3333, 1.0, 0.2349], ["N", 0.1667, 0.1667, 0.2349], ["N", 0.3333, 0.5, 0.2349], ["N", 0.5, 0.8333, 0.2349], ["N", 0.5, 0.3333, 0.2349], ["N", 0.6667, 0.6667, 0.2349], ["N", 0.8333, 1.0, 0.2349], ["N", 0.6667, 0.1667, 0.2349], ["N", 0.8333, 0.5, 0.2349], ["N", 0.0, 0.8333, 0.2349], ["N", 1.0, 0.3333, 0.2349], ["H", 0.3333, 1.0, 0.2566], ["H", 0.1667, 0.1667, 0.2566], ["H", 0.3333, 0.5, 0.2566], ["H", 0.5, 0.8333, 0.2566], ["H", 0.6667, 0.6667, 0.2566], ["H", 0.6667, 0.1667, 0.2566], ["H", 0.8333, 0.5, 0.2566], ["H", 0.0, 0.8333, 0.2566], ["H", 1.0, 0.3333, 0.2566], ["N", 0.3264, 0.1506, 0.6387], ["Zr", 0.8098, 0.9759, 0.6659], ["O", 0.6601, 0.2816, 0.9217], ["O", 0.6608, 0.5133, 0.9155], ["O", 0.8428, 0.6518, 0.636], ["O", 0.0884, 0.4641, 0.8706], ["O", 0.4985, 0.561, 0.7916], ["O", 0.9708, 0.4773, 0.6365], ["O", 0.3049, 0.3126, 0.6882], ["O", 0.2051, 0.883, 0.9622], ["O", 0.0026, 0.1057, 0.7455], ["N", 0.5984, 0.3754, 0.8112], ["O", 0.8168, 0.6473, 0.8044], ["Hf", 0.245, 0.1277, 0.8815], ["O", 0.2116, 0.4304, 0.7453], ["Zr", 0.4424, 0.425, 0.8267], ["O", 0.5515, 0.5339, 0.731], ["O", 0.7704, 0.2547, 0.7379], ["Hf", 0.4816, 0.1787, 0.7911], ["O", 0.8502, 0.1596, 0.6391], ["O", 0.1577, 0.3141, 0.9616], ["Zr", 0.444, 0.7588, 0.9257], ["O", 0.2354, 0.3749, 0.8048], ["O", 0.8919, 0.6094, 0.6953], ["Hf", 0.3649, 0.5002, 0.6587], ["Hf", 0.882, 0.3039, 0.8628], ["Hf", 0.5952, 0.7401, 0.7239], ["O", 0.2848, 0.6553, 0.898], ["O", 0.0027, 0.1599, 0.6847], ["N", 0.8397, 0.6707, 0.9567], ["O", 0.418, 0.5713, 0.8521], ["Hf", 0.8286, 0.4973, 0.9316], ["Hf", 0.263, 0.4475, 0.8812], ["O", 0.2864, 0.8245, 0.8592], ["Hf", 0.6597, 0.5409, 0.7718], ["O", 0.9858, 0.9997, 0.6387], ["O", 0.6664, 0.3176, 0.6347], ["Zr", 0.4749, 0.3286, 0.7171], ["O", 0.4802, 0.0559, 0.7597], ["Hf", 0.4702, 0.8422, 0.6622], ["N", 0.8384, 0.3996, 0.9672], ["Hf", 0.1195, 0.6604, 0.8793], ["O", 0.4318, 0.0064, 0.8193], ["Hf", 0.367, 0.0481, 0.936], ["O", 0.572, 0.8592, 0.8558], ["O", 0.6437, 0.9772, 0.6866], ["Zr", 0.9619, 0.8395, 0.8232], ["Hf", 0.331, 0.338, 0.9389], ["N", 0.1701, 0.2484, 0.9067], ["Hf", 0.1395, 0.0344, 0.7648], ["O", 0.5491, 0.3279, 0.7566], ["Hf", 0.1261, 0.1826, 0.8239], ["O", 0.065, 0.8892, 0.7348], ["O", 0.0783, 0.5739, 0.7337], ["Hf", 0.8847, 0.4541, 0.7237], ["O", 0.408, 0.2395, 0.9135], ["O", 0.4832, 0.1383, 0.701], ["O", 0.8275, 0.1321, 0.9616], ["O", 0.6144, 0.5115, 0.8583], ["Hf", 0.5012, 0.1761, 0.6579], ["O", 0.1181, 0.0156, 0.8482], ["O", 0.3254, 0.7998, 0.6922], ["O", 0.6155, 0.3905, 0.6852], ["Zr", 0.1677, 0.1666, 0.655], ["Hf", 0.4883, 0.9913, 0.8646], ["O", 0.0291, 0.6985, 0.8427], ["Hf", 0.7891, 0.496, 0.8331], ["N", 0.5074, 0.4947, 0.6381], ["O", 0.8194, 0.5614, 0.7473], ["O", 0.4985, 0.4906, 0.9636], ["N", 0.8019, 0.4286, 0.877], ["O", 0.2674, 0.1949, 0.7366], ["Hf", 0.8193, 0.9672, 0.7662], ["N", 0.499, 0.9687, 0.9111], ["O", 0.3377, 0.1797, 0.9631], ["Zr", 0.6015, 0.0822, 0.7272], ["O", 0.4515, 0.1571, 0.8686], ["Hf", 0.6884, 0.1281, 0.9325], ["O", 0.0132, 0.6551, 0.9149], ["N", 0.17, 0.336, 0.6377], ["N", 0.2866, 0.2981, 0.8548], ["O", 0.1552, 0.4451, 0.6902], ["Zr", 0.0, 0.1632, 0.9355], ["Hf", 0.7956, 0.4921, 0.6598], ["Zr", 0.7678, 0.9969, 0.8362], ["O", 0.524, 0.0584, 0.9636], ["O", 0.1361, 0.8786, 0.7929], ["O", 0.7857, 0.8238, 0.6969], ["Hf", 0.8835, 0.7463, 0.7232], ["O", 0.8726, 0.3815, 0.8254], ["Hf", 0.0448, 0.8475, 0.9382], ["O", 0.7138, 0.9892, 0.7974], ["Zr", 0.1423, 0.2665, 0.72], ["O", 0.6599, 0.8543, 0.6384], ["N", 0.1938, 0.9587, 0.9089], ["Zr", 0.2568, 0.6265, 0.7145], ["Zr", 0.2484, 0.8207, 0.8159], ["O", 0.3329, 0.694, 0.9597], ["O", 0.4116, 0.6908, 0.7454], ["O", 0.6318, 0.7576, 0.9077], ["Hf", 0.5939, 0.3522, 0.8867], ["O", 0.3503, 0.6631, 0.6373], ["N", 0.8001, 0.8317, 0.8474], ["Hf", 0.9947, 0.3374, 0.6599], ["O", 0.2627, 0.6675, 0.7994], ["O", 0.8588, 0.1839, 0.9066], ["Hf", 0.654, 0.6531, 0.9424], ["O", 0.4003, 0.5138, 0.9142], ["O", 0.4579, 0.657, 0.6897], ["Hf", 0.6156, 0.7074, 0.8669], ["O", 0.2982, 0.168, 0.7959], ["N", 0.9876, 0.0097, 0.7973], ["O", 0.6653, 0.9421, 0.7393], ["N", 0.7527, 0.7632, 0.7549], ["N", 0.9979, 0.9942, 0.9543], ["O", 0.8602, 0.3628, 0.6847], ["N", 0.4826, 0.0011, 0.6391], ["Hf", 0.3157, 0.5462, 0.7792], ["O", 0.619, 0.8006, 0.9603], ["O", 0.6956, 0.1245, 0.8559], ["O", 0.9625, 0.1792, 0.8438]]}, "definitions": "The barrier for holes is the channel's valence edge less the insulator's, and that for electrons is the insulator's conduction edge less the channel's. By our own rule, the glass's valence edge passes over one filled level for every 20 anions, which in oxides usually puts it 0.2 to 0.7 eV under the highest, and with nitrogen can put it further. Its conduction edge passes over up to as many empty levels that are spread over fewer than ten atoms.", "run_times": ["r²SCAN and HSE06 on the channel's crystal (4 atoms): 11 s on 16 vCPUs (Intel Xeon).", "melt, quench and vibrations of the glass with PET-MAD, 6 runs (104 atoms): 1,671 to 1,793 s each on 4 vCPUs (AMD EPYC).", "r²SCAN relaxation of the glass in the DFT code, 6 runs (104 atoms): 135 to 798 s each on 16 vCPUs (AMD EPYC, Intel Xeon).", "levels of the glass in the DFT code, once with HSE06 and twice with dielectric-dependent PBE0, 6 runs (104 atoms): 417 to 1,026 s each on 16 vCPUs (AMD EPYC, Intel Xeon).", "melt and quench of the insulator on the channel with PET-MAD, 10 runs (289 atoms): 794 to 3,330 s each on 16 vCPUs (AMD EPYC, Intel Xeon).", "r²SCAN relaxation of the stack in the DFT code, 10 runs (379 atoms): 607 to 1,836 s each on 16 vCPUs (AMD EPYC, Intel Xeon)."]}